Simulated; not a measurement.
{"formula": "Ag2BeGeS4", "space_group": "I-4", "property": "effective masses", "method": {"name": "r²SCAN without spin–orbit coupling or phonons, as the bare bands' conductivity masses, averaged over each edge's carriers at 300 K", "program": "The DFT code and BoltzTraP2 26.3.1", "known_error": "In our tests against HSE06 with spin–orbit coupling, r²SCAN's mean masses were 8% off for the electrons of 12 semiconductors and 13% off for the holes of nine, which were mostly too light."}, "notes": ["A carrier's mass is the harmonic mean over directions.", "The distance to the next band is the least at one k-point, among the states within 0.1 eV of the edge.", "The remaining notes are on the crystal's structure and ground state.", "r²SCAN puts Cu's and Ag's filled d levels too high, so such a compound's gap is typically 0.6 to 1.1 eV too narrow, and can close."], "structure": {"cell": {"a": 5.668, "c": 9.839}, "sites": [["Ag", "2a", 0, 0, 0], ["Ag", "2c", 0, 0.5, 0.25], ["Be", "2b", 0, 0, 0.5], ["Ge", "2d", 0, 0.5, 0.75], ["S", "8g", 0.1941, 0.2425, 0.6193]], "relaxed_in": "r²SCAN", "starting_structure": "a calculated one, made by putting other elements into a structure from the Materials Project or the Crystallography Open Database and relaxing it with the learned potential PET-OMat"}, "values": {"electron_mass_mₑ": 0.26, "electron_masses_by_direction_mₑ": {"in the ab plane": 0.26, "along c": 0.26}, "electron_density_of_states_mass_mₑ": 0.25, "effective_density_of_conduction_states_at_300_K_per_cm3": 3.1e+18, "conduction_bottom_at": "Γ", "distance_to_the_next_conduction_band_eV": 0.92, "hole_mass_mₑ": 1.4, "hole_masses_by_direction_mₑ": {"in the ab plane": 1.3, "along c": 1.9}, "hole_density_of_states_mass_mₑ": 3.5, "effective_density_of_valence_states_at_300_K_per_cm3": 1.6e+20, "valence_top_at": "Γ", "distance_to_the_next_valence_band_eV": 0.25}, "ground_state": {"method": "r²SCAN", "program": "dft", "energy_above_hull_meV_per_atom": 0, "magnetic_order": "none"}, "run_times": {"this_property": ["r²SCAN single point with band energies, 2 runs (8 atoms, 4×4×4 k-mesh): 6 s (bands at 48 k-points) and 43 s (bands at 159 k-points) on 4 vCPUs (AMD EPYC).", "r²SCAN single point with band energies, 4 runs (8 atoms, 4×4×4 k-mesh): from 8 s (bands at 287 k-points) to 19 s (bands at 272 k-points) on 16 vCPUs (AMD EPYC), summing to 45 s.", "BoltzTraP2, band interpolation and Boltzmann transport (8 atoms, 4 bands, 730 irreducible k-points): 26 s on 4 vCPUs (Intel Xeon).", "Together these used 17 vCPU-minutes."]}}